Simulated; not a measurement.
{"material": "amorphous Si₆₇Y₃₃ oxide", "family": "silicate glasses and oxynitrides", "design": {"base": "Si", "second": "Y", "second_percent": 33, "third": null, "third_percent": 0, "fourth": null, "fourth_percent": 0, "nitrogen": 0}, "nominal_atomic_percent": {"O": 64.73, "Si": 23.63, "Y": 11.64}, "method": "The learned potential PET-MAD-S 1.6 cooled 6 melts of about 102 atoms (starting temperature 4100 to 4300 K) at 89 to 96 K/ps, with its pressure corrected to DFT's, to 45% of their starting temperature, and then to 300 K in a few ps. r²SCAN+rVV10 then relaxed each glass's atoms and volume at 0 K. Springs kept the hot anions from pairing. So fast a quench leaves more disorder than a real glass has, and the composition may really crystallise or unmix. VASP then calculated the cells in r²SCAN+rVV10 at one k-point, without spin. A cell counts as relaxed if no force is over 0.15 eV/Å. A learned potential proposes how the ions follow a strain or a field, and directions in which it slides are pinned. That can leave one cell's modulus a fifth too high. The moduli are Voigt's averages, an upper bound. Neighbours are counted within 1.32 times the cation's usual distance to its three nearest anions, and their means are over the cations. The mean bond length averages each kind of bond's median. The formation energy is from the elements' crystals and molecules, whose runs had their own cutoff and k-meshes, with no correction. The electrons' responses are plain r²SCAN's. The spectrum is of independent electrons on a finer mesh, with the empty bands raised by HSE06's shift. Tauc's line is fitted where α is 30,000 to 200,000 per cm, and no gap is given where it ends well below the cells' lowest transitions. The index is at 633 nm, from ε∞ in a finite field, with that spectrum's dispersion.", "check_against_measurements": {"summary": "Against measurements on dense films and bulk glasses of oxides and oxynitrides, this method's mean error, and its root-mean-square error in a change, were: density 1% low and 5% (45 cases); Young's modulus 18% low and 21% (29 cases); index 1% high and 3% (34 cases); dielectric constant κ 3% low and 37% (76 cases); Tauc gap 13% low and 23% (31 cases, and 1 with no value). Over amorphous materials of all sorts, they were 1% high and 2% for 50 bond lengths, and 1% high and 13% for 53 coordination numbers. No formation energy or thermal conductivity was compared.", "properties": {"density": {"bar": "met", "least_change_taken_as_resolved": "12%"}, "Young's modulus": {"bar": "missed, with an error in a change of 21% (23% among films), against a bar of 11% and 64% for predicting no change", "least_change_taken_as_resolved": "26%"}, "refractive index": {"bar": "missed, with an error in a change of 4.1% among films, against a bar of 3.5% and 19% for predicting no change", "least_change_taken_as_resolved": "7%"}, "dielectric constant κ": {"bar": "missed, with an error in a change of 37% (45% among films), against a bar of 15% and 90% for predicting no change", "least_change_taken_as_resolved": "45%"}, "Tauc gap": {"bar": "missed, with an error in a change of 23%, against a bar of 9% and 39% for predicting no change", "least_change_taken_as_resolved": "26%"}, "mean bond length": {"bar": "missed, with an error in a change of 2.7% among films, against a bar of 2% and 22% for predicting no change", "least_change_taken_as_resolved": "4%"}, "mean coordination number": {"bar": "missed, with an error in a change of 13% (15% among films), against a bar of 10% and 69% for predicting no change", "least_change_taken_as_resolved": "17%"}}}, "density_g_per_cm3": {"mean": 3.386, "standard_error": 0.028, "cells": 6}, "youngs_modulus_gpa": {"mean": 84.445, "standard_error": 3.112, "cells": 6}, "refractive_index": {"mean": 1.663, "standard_error": 0.006, "cells": 4}, "static_dielectric_constant": {"mean": 8.019, "standard_error": 0.167, "cells": 4}, "tauc_gap_ev": {"mean": 6.475, "standard_error": 0.099, "cells": 4}, "mean_coordination": {"mean": 4.792, "standard_error": 0.02, "cells": 6}, "mean_bond_length_angstrom": {"mean": 1.929, "standard_error": 0.007, "cells": 6}, "formation_energy_ev_per_atom": {"mean": -3.255, "standard_error": 0.005, "cells": 6}, "reuss_lower_bound_on_youngs_modulus_gpa": 72.397, "neighbours": {"O": {"Si": {"number": 1.467, "median_distance_angstrom": 1.627}, "Y": {"number": 1.146, "median_distance_angstrom": 2.316}}, "Si": {"O": {"number": 4.035, "median_distance_angstrom": 1.627}}, "Y": {"O": {"number": 6.306, "median_distance_angstrom": 2.316}}}, "spectrum": {"note": "Near and below the gap it includes the defect states that so fast a quench leaves.", "photon_energy_ev": [5.5, 6.0, 6.5, 7.0, 7.5, 8.0, 8.5, 9.0, 9.5], "epsilon_2": [0.0, 0.005, 0.033, 0.165, 0.442, 0.955, 1.475, 2.032, 2.314]}, "notes_on_the_results": {"remarks": ["HSE06's highest filled and lowest empty levels at Γ, which may be a defect's, lie 6.06, 5.84, 5.84, 5.40 eV apart in the cells. It puts the six levels on each side of the gap 1.18 eV further apart, on average, than r²SCAN does.", "Tauc's line is fitted to the cells' mean r²SCAN spectrum of independent electrons, raised by that much, where α is 30,000 to 200,000 cm⁻¹. α first reaches 10,000 cm⁻¹ at 6.70 eV and 100,000 cm⁻¹ at 7.65 eV.", "The cells' own indices are 1.645, 1.671, 1.669, 1.667, and those cells' mean density is 3.354 g/cm³."]}, "run_times": ["melt and quench on the learned potential PET-MAD-S 1.6 (with VASP's single points, to correct its pressure), 6 runs (102 atoms): 3,666 to 7,228 s each on 4 vCPUs (AMD EPYC, Intel Xeon).", "r²SCAN+rVV10 relaxation in VASP, 6 runs (102 atoms): 279 to 2,048 s each on 16 vCPUs (AMD EPYC, Intel Xeon).", "r²SCAN response to a field in VASP, 4 runs (102 atoms): 896 to 1,728 s each on 16 vCPUs (AMD EPYC, Intel Xeon).", "r²SCAN+rVV10 force constants in VASP, 4 runs (102 atoms): 559 to 713 s each on 16 vCPUs (AMD EPYC).", "r²SCAN+rVV10 elastic constants in VASP, 6 runs (102 atoms): 718 to 1,367 s each on 16 vCPUs (AMD EPYC).", "HSE06 levels in VASP, 4 runs (102 atoms): 172 to 296 s each on 16 vCPUs (AMD EPYC, Intel Xeon).", "r²SCAN optical spectrum in VASP, 4 runs (102 atoms): 664 to 1,280 s each on 16 vCPUs (AMD EPYC).", "r²SCAN response to a field in VASP (again, by damped steps, as the Born charges had missed their sum rule), 2 runs (102 atoms): 2,403 to 3,397 s each on 16 vCPUs (AMD EPYC)."]}